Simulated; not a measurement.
{"formula": "VGe", "space_group": "Cmcm", "property": "plasma frequency and Fermi velocity", "method": {"name": "r²SCAN", "program": "The DFT code and BoltzTraP2 26.3.1", "known_error": "In our tests on 28 metals, its plasma frequencies missed the measured ones by 13% in the median and were mostly too high, most of all in the magnets Fe and FeSn, at 1.7 and 2.6 times the measured."}, "notes": ["BoltzTraP2 interpolated the bands from 730 irreducible k-points. The sums over the Fermi surface are at 300 K, without spin–orbit coupling. The plasma frequency is Drude's, unscreened. All electrons are taken to have one mean free path λ, which isn't calculated. Correlations that make electrons heavier are left out.", "These are the figures of the magnetic order that is given, and can change much with that order.", "The remaining notes are on the crystal's structure and ground state.", "r²SCAN can give a metal moments that are too large, or that the real one lacks, and can choose the wrong order."], "caution": "The crystal's structure or ground state is in some doubt; see the notes after the results.", "values": {"plasma_frequency_eV": 2.13, "rms_fermi_velocity_1e5_m_per_s": 2.58, "resistivity_times_mean_free_path_1e-16_ohm_m2": 29.2, "lowest_plasma_frequency_eV": 0.99, "highest_plasma_frequency_eV": 3.2, "resistivity_times_mean_free_path_along_best_axis_1e-16_ohm_m2": 13.1, "resistivity_times_mean_free_path_along_worst_axis_1e-16_ohm_m2": 130}, "structure": {"cell": {"a": 3.28, "b": 9.026, "c": 11.976}, "sites": [["V", "4c", 0, 0.1042, 0.25], ["V", "8f", 0, 0.4346, 0.114], ["Ge", "4c", 0, 0.8163, 0.25], ["Ge", "8f", 0, 0.1448, 0.0442]], "relaxed_in": "r²SCAN", "starting_structure": "a calculated one from the Alexandria database"}, "ground_state": {"method": "r²SCAN", "program": "dft", "energy_above_hull_meV_per_atom": 95, "magnetic_order": "antiferromagnetic"}, "notes_on_the_results": {"notes": ["The plasma frequency is 3.20 eV along a, 1.54 along c and 0.99 along b, with a root mean square of 2.13. On their own k-mesh, these sums have 0.39 states per eV and atom at the Fermi level.", "The resistivity times λ is 13.1 × 10⁻¹⁶ Ω m² along a, 54.4 along c and 130 along b, with a harmonic mean of 29.2.", "The remaining notes are on the crystal's structure and ground state.", "Another structure of this formula, one built by analogy with a form of MnGe, in space group P2_13, lies 20 meV per atom below the crystal."]}, "run_times": {"this_property": ["r²SCAN single point with band energies, 8 runs (24 atoms, 240 k-points, spin-polarised): from 53 s (bands at 50 k-points) to 3.2 min (bands at 320 k-points) on 16 vCPUs (AMD EPYC), summing to 17 min.", "BoltzTraP2, band interpolation and Boltzmann transport, 4 runs (24 atoms, 32 bands): from 4 s (50 irreducible k-points) to 8 s (730 irreducible k-points) on 4 vCPUs (AMD EPYC), summing to 22 s.", "Together these used 4.4 vCPU-hours."]}}